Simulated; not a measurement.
{"formula": "Ba2Zn3As2O2", "space_group": "I4/mmm", "property": "infrared spectrum", "method": {"name": "r²SCAN, from the harmonic vibrations at Γ and the Born charges", "program": "dft", "known_error": "In our tests of r²SCAN on 200 measured infrared and Raman lines of 41 crystals, half of the frequencies were within 1.6% and nine in ten within 7%, soft ones worst, but no intensity was compared with a measurement."}, "notes": ["By symmetry, the optical modes are 2A1g + B1g + 3Eg, seen in Raman spectra alone; 4A2u + 5Eu, seen in infrared spectra alone; and B2u, seen in neither.", "The lines are at their harmonic, transverse frequencies. Stability away from Γ wasn't calculated. Intensities are areas, averaged over directions and for a mole of the formula as it's written. A relative one has the largest as 100, and is null where symmetry forbids the line. Brackets give the direction of the field that is absorbed. Only the main shares of the kinetic energy are given. A line with no motion named may still stretch bonds.", "The remaining notes are on the crystal's structure and ground state.", "The gap of an oxide of Zn, Cd, In or tetravalent Sn in r²SCAN is often half the real one."], "structure": {"cell": {"a": 4.168, "c": 19.912}, "sites": [["Ba", "4e", 0, 0, 0.4113], ["Zn", "2a", 0, 0, 0], ["Zn", "4d", 0, 0.5, 0.25], ["As", "4e", 0, 0, 0.1752], ["O", "4c", 0, 0.5, 0]], "relaxed_in": "r²SCAN", "starting_structure": "a calculated one from the Materials Project"}, "values": {"infrared_active_lines": 9, "strongest_line_cm-1": 241, "its_intensity_km_per_mol": 2002, "total_intensity_km_per_mol": 4946, "highest_polar_longitudinal_frequency_cm-1": 409, "lines": [{"frequency_cm-1": 59, "symmetry": "A2u (∥ c)", "relative_intensity": 8, "raman_active": false, "kinetic_energy": "Zn 56%, As 31%"}, {"frequency_cm-1": 69, "symmetry": "Eg", "relative_intensity": null, "raman_active": true, "kinetic_energy": "As 42%, Ba 40%, Zn 19%"}, {"frequency_cm-1": 73, "symmetry": "Eu (⊥ c)", "relative_intensity": 0, "raman_active": false, "kinetic_energy": "Zn 55%, Ba 26%"}, {"frequency_cm-1": 97, "symmetry": "Eg", "relative_intensity": null, "raman_active": true, "kinetic_energy": "Ba 59%, Zn 23%, As 18%"}, {"frequency_cm-1": 118, "symmetry": "A2u (∥ c)", "relative_intensity": 3, "raman_active": false, "kinetic_energy": "Zn 49%, Ba 43%"}, {"frequency_cm-1": 130, "symmetry": "B1g", "relative_intensity": null, "raman_active": true, "kinetic_energy": "Zn 100%"}, {"frequency_cm-1": 146, "symmetry": "Eu (⊥ c)", "relative_intensity": 0, "raman_active": false, "kinetic_energy": "Zn 66%, Ba 24%"}, {"frequency_cm-1": 148, "symmetry": "A1g", "relative_intensity": null, "raman_active": true, "kinetic_energy": "Ba 91%"}, {"frequency_cm-1": 158, "symmetry": "Eu (⊥ c)", "relative_intensity": 47, "raman_active": false, "kinetic_energy": "As 60%, Zn 34%"}, {"frequency_cm-1": 182, "symmetry": "Eg", "relative_intensity": null, "raman_active": true, "kinetic_energy": "Zn 58%, As 41%"}, {"frequency_cm-1": 183, "symmetry": "B2u", "relative_intensity": null, "raman_active": false, "kinetic_energy": "O 100%"}, {"frequency_cm-1": 190, "symmetry": "A1g", "relative_intensity": null, "raman_active": true, "kinetic_energy": "As 91%"}, {"frequency_cm-1": 215, "symmetry": "A2u (∥ c)", "relative_intensity": 20, "raman_active": false, "kinetic_energy": "Zn 59%, As 33%"}, {"frequency_cm-1": 241, "symmetry": "Eu (⊥ c)", "relative_intensity": 100, "raman_active": false, "kinetic_energy": "O 85%", "motion": "stretches Zn–O"}, {"frequency_cm-1": 332, "symmetry": "A2u (∥ c)", "relative_intensity": 63, "raman_active": false, "kinetic_energy": "O 86%"}, {"frequency_cm-1": 405, "symmetry": "Eu (⊥ c)", "relative_intensity": 6, "raman_active": false, "kinetic_energy": "O 99%", "motion": "stretches Zn–O"}]}, "ground_state": {"method": "r²SCAN", "program": "dft", "energy_above_hull_meV_per_atom": 6, "magnetic_order": "none"}, "notes_on_the_results": {"notes": ["The Born charges, as means over directions and each element's atoms, are 2.91 for Ba, 1.98 for Zn, −2.90 for As and −2.98 for O."]}, "run_times": {"this_property": ["r²SCAN DFPT Γ-point phonons, permittivity and Born charges with their ground state (9 atoms, 243 k-points, 1,125-point k-mesh for the density and further k-points of its own for the field's response): 69 s on 16 vCPUs (AMD EPYC)."]}}